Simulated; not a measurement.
{"formula": "NaDyNiWO6", "space_group": "P2_1", "property": "band gap", "method": {"name": "HSE06, without phonons or spin–orbit coupling, but for the values that name the coupling", "program": "our DFT code", "known_error": "In our tests on 44 magnetic insulators of 3d metals, HSE06 missed the measured gap, mostly an edge of absorption, by 0.7 eV on average, and was usually too wide."}, "notes": ["Whether the gap is direct is judged in the zone of the magnetic cell, which is twice as large as the crystal's primitive cell and folds its bands.", "Real 4f levels can lie within the gap, and absorb light below it.", "Excitations within a partly filled d shell can absorb light far below this gap.", "That is with the moments along c, and is only an estimate, since a magnet's band edges may be other states in the two methods.", "The remaining notes are on the crystal's structure and ground state.", "Dy is calculated as trivalent, with its 4f electrons held in the core, so their moment and levels are left out. Its PAW file is pslibrary's, regenerated with an added f projector that was set by agreement with VASP.", "The ground state's values with spin–orbit coupling are our DFT code's without it, plus the changes that VASP finds in r²SCAN+U, since our DFT code can't add it with our PAW files that hold 4f electrons in the core.", "r²SCAN+U can choose the wrong magnetic order, or give one to a crystal that really has none."], "caution": "The crystal's structure or ground state is in some doubt; see the notes after the results.", "structure": {"cell": {"a": 5.314, "b": 5.496, "c": 7.741, "beta": 90.12}, "sites": [["Na", "2a", 0.2459, 0, 0.0015], ["Dy", "2a", 0.2653, 0.1027, 0.5007], ["Ni", "2a", 0.25, 0.5434, 0.7502], ["W", "2a", 0.2395, 0.5385, 0.2342], ["O", "2a", 0.0544, 0.2189, 0.7792], ["O", "2a", 0.0746, 0.2384, 0.2166], ["O", "2a", 0.1454, 0.5049, 0.4953], ["O", "2a", 0.3293, 0.568, 0.0092], ["O", "2a", 0.4401, 0.8175, 0.3139], ["O", "2a", 0.466, 0.8428, 0.687]], "relaxed_in": "r²SCAN+U (U = 2.4 eV on Ni and 3 eV on W)", "starting_structure": "a calculated one from the Open Quantum Materials Database"}, "values": {"band_gap_eV": 4.37, "gap_type": "indirect", "least_direct_gap_eV": 4.4, "band_gap_with_spin_orbit_eV": 4.22, "sizes_of_the_largest_moments_within_atomic_spheres_μB": {"Ni": 1.72}}, "ground_state": {"method": "r²SCAN+U", "program": "our DFT code", "energy_above_hull_meV_per_atom": 2, "band_gap_eV": 3.48, "band_gap_with_spin_orbit_eV": 3.33, "magnetic_order_without_4f_moments": "antiferromagnetic"}, "notes_on_the_results": {"notes": ["The gap with spin–orbit coupling is HSE06's, less the 0.15 eV that the coupling takes from the gap in VASP's r²SCAN+U on this structure.", "The remaining notes are on the crystal's structure and ground state.", "The ground state's band edges weren't searched for again with spin–orbit coupling, so its gap with that may be too wide."]}, "run_times": {"this_property": ["Our DFT code, HSE06 single point with band energies (40 atoms, 12 k-points, bands at 6 k-points, spin-polarised): 30 min on 16 vCPUs (AMD EPYC)."]}}